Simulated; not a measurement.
{"formula": "SrLaGa3O7", "space_group": "Cmm2", "property": "point defect", "of": {"defect": "Cr on Ga's site", "site": ["Ga", "4d", 0.144, 0, 0.4751]}, "method": {"name": "r²SCAN supercell at one k-point, searched from several starting structures in PBEsol, corrected for its size, and set against HSE06's band edges", "program": "VASP 6.6.1, with our DFT code for the band edges and the permittivity, and pydefect 0.10.1 for the correction", "known_error": "Twenty-nine levels of Ti to Cu, nearly all in tetrahedral semiconductors, were 0.2 eV from measured ones on average, but both in gaps of over 3.5 eV were 0.8 too high; formation energies were 0.5 eV off for Schottky and Frenkel pairs, nearly all in halides, and a like calculation of neutral oxygen vacancies was 0.8 eV off."}, "notes": ["Only the nearest neighbours are listed, so longer bonds may be left out.", "The remaining notes are on the crystal's structure and ground state.", "The gap in r²SCAN is typically 20 to 30% too narrow, by our tests."], "caution": "Some of these results are doubtful; see the notes after them.", "structure": {"cell": {"a": 11.395, "b": 11.372, "c": 5.336}, "sites": [["Sr", "4e", 0, 0.1616, 0], ["La", "4d", 0.3364, 0, 0.0173], ["Ga", "4c", 0.25, 0.25, 0.51], ["Ga", "4d", 0.144, 0, 0.4751], ["Ga", "4e", 0, 0.3565, 0.5426], ["O", "2a", 0, 0, 0.3273], ["O", "2b", 0, 0.5, 0.7067], ["O", "4d", 0.1485, 0, 0.8119], ["O", "4e", 0, 0.3683, 0.205], ["O", "8f", 0.1264, 0.2918, 0.7114], ["O", "8f", 0.2158, 0.1241, 0.305]], "relaxed_in": "r²SCAN", "starting_structure": "a calculated one from the Alexandria database"}, "values": {"stable_charges": null, "transition_levels": null, "formation_energy_with_fermi_level_at_valence_band_top_eV": null, "formation_energy_with_fermi_level_in_mid_gap_eV": null}, "ground_state": {"method": "r²SCAN", "program": "our DFT code", "energy_above_hull_meV_per_atom": 0, "magnetic_order": "none"}, "notes_on_the_results": {"notes": ["Charges from +3 to −3 were calculated, in a supercell of 48 atoms whose images lie 9.7 Å apart. There, at one mean-value k-point, away from Γ, VASP relaxed 48 defect structures with PBEsol, and then, with r²SCAN, the best at each charge that the defect held. A relaxation stops, often at its first step in the second functional, once it is predicted to gain under 4 meV more in the first or 8 meV in the second, and that gain is counted. One that runs out of steps may have up to 50 meV left. The size correction (after Kumagai and Oba) uses a static permittivity of 9.1 to 14.4 by axis. Of three sites it is on the one that is lowest at a charge of +3, by 0.33 and 0.52 eV in PBEsol. Its other charges were started only there, and on another site its levels may differ.", "The band edges are HSE06's, by our DFT code, 5.0 eV apart. Aligned by the mean electrostatic potential, HSE06's valence-band top lies 0.75 eV below r²SCAN's, and its conduction-band bottom 0.33 eV above r²SCAN's, whose gap is 3.97 eV with the supercell's settings. Unless it is said below, a deep level stays put while those edges move, so its depth changes by that edge's shift.", "The defect's levels aren't settled, since at a charge of −3 the whole cell rearranged. Started from the same rearrangement, the perfect supercell gains nothing that matters in PBEsol, so the rearrangement is the defect's own, and reaches too far for this cell.", "The study goes on without counting those runs of the defect, so none of the numbers below is settled. As the Fermi level rises through the gap, the defect's charge goes from +3 to +2, then +1, then 0, then −2. (+3/+2) lies 0.81 eV above the valence-band top and 4.23 eV below the conduction-band bottom. (+2/+1) lies 1.70 eV above the valence-band top and 3.35 eV below the conduction-band bottom. (+1/0) lies 3.53 eV above the valence-band top and 1.51 eV below the conduction-band bottom. (0/−2) lies 4.46 eV above the valence-band top and 0.59 eV below the conduction-band bottom. It takes more than one electron at once (negative U), and there the charge −1 lies 0.33 eV higher.", "At a charge of +3, it has 4 O at 1.60 to 1.67 Å, where Ga had 4 O at 1.80 to 1.87 Å. At a charge of +2, with one unpaired electron and 87% of the atoms' spin on one Cr, it has 4 O at 1.64 to 1.74 Å, where Ga had 4 O at 1.80 to 1.87 Å. At a charge of +1, with two unpaired electrons and 94% of the atoms' spin on one Cr, it has 4 O at 1.71 to 1.80 Å, where Ga had 4 O at 1.80 to 1.87 Å. At a charge of 0, with three unpaired electrons and 95% of the atoms' spin on one Cr, it has 4 O at 1.83 to 1.99 Å, where Ga had 4 O at 1.80 to 1.87 Å, and lies 0.4 Å off the site, and one O atom has moved 1.0 Å towards the defect's site. At a charge of −2, with three unpaired electrons and 94% of the atoms' spin on one Cr, it has 4 O at 1.88 to 1.98 Å, where Ga had 4 O at 1.80 to 1.87 Å, and lies 0.3 Å off the site, and one O atom has moved 2.3 Å off its site.", "Formation energy, not settled: 0.49 eV with the Fermi level in mid-gap (−4.54 eV at the valence-band top and 0.33 eV at the conduction-band bottom), under the conditions of growth that favour the defect most, with chemical potentials, counted from the elements at 0 K, of −3.76 eV for Cr and −2.83 eV for Ga, in equilibrium with solid SrGa₂O₄ from the Materials Project and solid LaCrO₃ from the Materials Project. Where the energy is below zero, the defect would form until it had moved the Fermi level.", "At a charge of +2 the defect can capture an electron from the conduction-band bottom, which frees 3.35 eV. Its luminescence isn't settled, since its levels aren't, so these numbers are only for information. The atoms then move, by 2.5 amu^½ Å in mass-weighted distance, and give 1.14 eV to phonons, so the emission peaks at 2.21 eV. Of that relaxation, 0.47 eV is the correction for the cell's size, mostly for the ions' polarisation beyond it. The motion and its forces are only those within the cell. By the forces that set off that motion, the phonons' mean energy is 86 meV, and so the Huang–Rhys factor is 13. That makes the band 0.74 eV wide at half its height in the cold, and 0.76 eV at 300 K. The two states' parabolas cross 1.1 eV up, which is the classical barrier to capture without light. Any error in HSE06's gap passes into these energies.", "At a charge of +1, −1 and −3 at least one starting structure didn't settle, or rearranged the whole cell, and is left out. Where Cr has a partly filled d or f shell, its levels are less sure, since r²SCAN misplaces such a shell.", "These further numbers aren't settled. Another state at a charge of −3 isn't counted, since the whole cell rearranged. If it is counted, then by r²SCAN's own states, at +3, +2, +1, 0, −1, −2 and −3, the uncounted state at a charge of −3 misses being stable by 1.16 eV."]}, "run_times": {"this_property": ["Our DFT code, r²SCAN single point (24 atoms, 24 k-points): 16 s on 4 vCPUs (AMD EPYC).", "Our DFT code, HSE06 single point with band energies (24 atoms, 16 k-points, bands at 1 k-point): 93 s on 16 vCPUs (AMD EPYC).", "Our DFT code, r²SCAN single point with band energies (24 atoms, 54 k-points, bands at 4 k-points): 26 s on 4 vCPUs (AMD EPYC).", "Our DFT code, r²SCAN DFPT Γ-point phonons, permittivity and Born charges with their ground state (24 atoms, 24 k-points, further k-points of its own for the field's response): 74 s on 16 vCPUs (AMD EPYC).", "pydefect, finite-size charge corrections, 50 runs: 2 to 3 s each on 4 vCPUs, summing to 1.9 min.", "Its runs, timed or not, include those on the perfect crystal, and any on an element, but not those behind its hull of competing phases."]}}